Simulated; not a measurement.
{"formula": "BaLa3Ru", "space_group": "C2/m", "property": "optical response and colour of a metal", "method": {"name": "r²SCAN", "program": "dft", "known_error": "In our tests on 21 metals, its reflectance near 633 nm missed the measured one by 4 percentage points in the median, but by 19 to 28 in copper, TiN and AuAl₂, and in an earlier test by 38 in VN."}, "notes": ["The spectrum is that of independent particles, without local fields or spin–orbit coupling. The free electrons' damping isn't calculated, but taken as 0.1 eV. The transitions between bands are smeared by 0.1 eV, and their lifetimes, which would smooth peaks and dips, are left out.", "A reflectance is a flat surface's at normal incidence, and the colour is that of its mirror reflection in daylight. They and ε are means over polarisations. The film is free-standing and has that mean ε, and the sunlight is AM1.5G. The sphere is far smaller than the wavelength, and a value for a range is a mean over photon energy. The dip is the lowest clear local minimum from 390 to 750 nm, and its place is only rough.", "r²SCAN misplaces the f levels of La, so the transitions from or to them are unreliable.", "The lowest plasmon is taken as the first energy at which ε₁ rises through zero with an ε₂ under 2, or under 5 if that zero is sharp. The strongest peak of energy loss can lie far higher. Over 8 eV ε₁ often grazes zero, so the plasmon can be many eV wide, and another zero could have counted. Its energy hasn't been tested against measurement."], "values": {"unscreened_plasma_energy_of_free_electrons_eV": 2.3, "least_unscreened_plasma_energy_over_polarisations_eV": 1.99, "polarisation_of_plasmon_and_onset": "in the direction in which the crystal conducts best", "lowest_plasmon_eV": 9.2, "interband_onset_eV": null, "reflectance_percent": {"450 nm": 52, "550 nm": 52, "633 nm": 54, "650 nm": 54}, "permittivity_at_633_nm": {"ε1": -2.4, "ε2": 17}, "dip_in_reflectance": {"wavelength_nm": 500, "reflectance_percent": 50}, "interband_ε2": {"0.5 eV": 63, "0.75 eV": 44, "1 eV": 33, "1.25 eV": 23, "1.5 eV": 20, "2 eV": 17, "3 eV": 11, "5 eV": 3.7}, "plasmonic_quality_−ε1/ε2_at_633_nm": 0.14, "colour_CIELAB": {"L*": 77, "a*": 2, "b*": 1, "C*": 2}, "sunlight_absorbed_by_an_opaque_piece_percent": 43, "daylight_through_a_10_nm_film_percent": 30, "width_of_hyperbolic_range_eV": 0.0, "absorption_of_a_small_sphere_in_water_um2_per_um3": {"400 to 700 nm": 20, "700 to 1350 nm": 6.5}, "mean_interband_ε2_from_800_to_2500_nm": 35}, "structure": {"cell": {"a": 24.174, "b": 5.888, "c": 5.689, "beta": 103.65}, "sites": [["Ba", "4i", 0.0713, 0, 0.3182], ["La", "4i", 0.1942, 0, 0.9441], ["La", "4i", 0.3102, 0, 0.5586], ["La", "4i", 0.4304, 0, 0.1818], ["Ru", "4i", 0.3251, 0, 0.0706]], "relaxed_in": "r²SCAN", "starting_structure": "a calculated one from the Alexandria database"}, "ground_state": {"method": "r²SCAN", "program": "dft", "energy_above_hull_meV_per_atom": 77, "magnetic_order": "none", "kind_of_order_is_decided_in_this_method": false}, "notes_on_the_results": {"notes": ["The free electrons' plasma energy is 2.30 eV (2.6 along b, 2.3 nearly perpendicular to the ab plane and 2.0 at 7° from a). The plasmon is given for light polarised in the direction in which the crystal conducts best. With the transitions between bands, the lowest plasmon lies at 9.20 eV, where that polarisation's ε₁ rises through zero and ε₂, with the free electrons' part, is 0.42.", "For light polarised in the direction in which the crystal conducts best, the ε₂ of the transitions between bands is already over 1 at 0.3 eV, the lowest energy that is looked at, so no onset is given. A clear window, in which it stays under 1 just above the plasmon, is looked for only where the plasmon lies under 5 eV.", "The absorption of a small sphere of it in water has no strong, clear peak between 0.5 and 5 eV, but rises to 143 μm² per μm³ by 5 eV. The sphere's plasmon needs ε₁ near −3.5 and a small ε₂.", "From 0.40 eV to 0.64 eV, ε₁ is negative for one polarisation and positive for another. But to count as hyperbolic it has to be larger in size than ε₂ in both, and no such range is 0.05 eV wide. Within that stretch it comes nearest at 0.52 eV, where ε is −26 + 70i along c and 8.2 + 63i perpendicular to the bc plane.", "The remaining notes are on the crystal's structure and ground state.", "The crystal's structure is within 0.1 Å of space group Imma."]}, "run_times": {"this_property": ["r²SCAN single point with independent-particle optics (10 atoms, 160 k-points, 80-point k-mesh for the optics, 255 bands, k·p interpolation between the k-points): 1.9 min on 16 vCPUs (Intel Xeon)."]}}